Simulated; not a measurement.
{"formula": "Ba4AuGa", "space_group": "P4/mmm", "property": "electric field gradients and quadrupole couplings", "method": {"name": "r²SCAN+rVV10", "program": "dft", "known_error": "These runs use the DFT code's usual PAW data, as the ground state did."}, "notes": ["The gradients are for atoms at rest. Vzz is the tensor's principal value of largest size. A coupling is the size of eQVzz/h, for the isotope's tabulated quadrupole moment Q (Stone, IAEA, INDC(NDS)-0833, 2021). A site's number counts its element's sites in the structure's order.", "Spin–orbit coupling is left out, which can move the gradients at and beside Au. In our tests it moved some heavy elements' by next to nothing, and Bi's in Bi₂Se₃ by over half.", "The gradients are those of the magnetic state, whose order, uneven filling of the orbitals or slight distortion can give a site a gradient or an asymmetry that the structure's symmetry forbids. Where it makes a site's atoms differ, the largest is given. An NQR line leaves out the hyperfine field of that order, which would split it.", "The remaining notes are on the crystal's structure and ground state.", "r²SCAN+rVV10 can give a metal moments that are too large, or that the real one lacks, and can choose the wrong order."], "caution": "Some of these results are doubtful; see the notes after them.", "structure": {"cell": {"a": 4.055, "c": 15.345}, "sites": [["Ba", "2g", 0, 0, 0.375], ["Ba", "2h", 0.5, 0.5, 0.1213], ["Au", "1a", 0, 0, 0], ["Ga", "1d", 0.5, 0.5, 0.5]], "relaxed_in": "r²SCAN+rVV10", "starting_structure": "a calculated one from the Alexandria database"}, "values": {"sites": {"Ba1": {"Vzz_1e21_V_per_m2": -0.51, "asymmetry": 0.0, "isotope": "137Ba", "quadrupole_coupling_size_MHz": 2.92, "highest_NQR_line_MHz": 1.46}, "Ba2": {"Vzz_1e21_V_per_m2": 0.85, "asymmetry": 0.0, "isotope": "137Ba", "quadrupole_coupling_size_MHz": 4.83, "highest_NQR_line_MHz": 2.41}, "Au": {"Vzz_1e21_V_per_m2": 3.15, "asymmetry": 0.0, "Vzz_axis": "along c", "isotope": "197Au", "quadrupole_coupling_size_MHz": 41.7, "highest_NQR_line_MHz": 20.9}, "Ga": {"Vzz_1e21_V_per_m2": -2.67, "asymmetry": 0.0, "isotope": "69Ga", "quadrupole_coupling_size_MHz": 11.0, "highest_NQR_line_MHz": 5.52}}}, "ground_state": {"method": "r²SCAN+rVV10", "program": "dft", "energy_above_hull_meV_per_atom": 15, "magnetic_order": "ferromagnetic"}, "notes_on_the_results": {"notes": ["At Au, a coarser mesh of k-points changes the gradient by 5%.", "By Löwdin's projections in the DFT code, Au's d orbitals hold 9.69 electrons, and dxy + dx²−y² − (dxz + dyz)/2 − dz² is 0.00, with z along the axis of Vzz. These counts move charge from anions to cations, so they compare only between sites with like neighbours, and to about 0.03 electron. A positive imbalance makes Vzz more positive, but uneven p orbitals, which aren't counted, often outweigh it.", "The gradient at Au is less sure than the known error says. Those of linear gold(I) were 11 to 38% too small, and those of square-planar gold(III) up to 1.9 mm/s off, most of all where the measured one is near zero.", "At Ba1, Ba2 and Ga, a coarser mesh of k-points may change the gradient by up to a quarter, or by 0.04 × 10²¹ V/m² where it is small."]}, "run_times": {"this_property": ["r²SCAN+rVV10 single point with electric field gradients (6 atoms, 1,568 k-points, spin-polarised): 2.9 min on 4 vCPUs (Intel Xeon).", "r²SCAN+rVV10 single point with electric field gradients on a coarser k-mesh as a check (6 atoms, 726 k-points, spin-polarised): 2.7 min on 4 vCPUs (Intel Xeon).", "r²SCAN+rVV10 single point, 2 runs (6 atoms, 392 k-points, spin-polarised): 42 to 70 s each on 16 vCPUs (AMD EPYC).", "Together these used 52 vCPU-minutes."]}}